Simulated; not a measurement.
{"formula": "RbBiHgI6", "space_group": "P312", "property": "electric field gradients and quadrupole couplings", "method": {"name": "r²SCAN+rVV10", "program": "dft", "known_error": "These runs use's own PAW data, which differ from the ground state's."}, "notes": ["Spin–orbit coupling is left out, which can move the gradients at and beside Bi, Hg and I. In our tests it moved some heavy elements' by next to nothing, and Bi's in Bi₂Se₃ by over half.", "We haven't compared a gradient at Hg with measurement, so the known error doesn't cover it.", "The remaining notes are on the crystal's structure and ground state.", "Without spin–orbit coupling, the gap in r²SCAN+rVV10 of a compound of Pb, Bi or Po can be far wider than the real one, as it is in PbTe and Bi₂Te₃.", "With spin–orbit coupling a gap in r²SCAN+rVV10 is usually too narrow, so it needn't be nearer the real one than the gap without."], "structure": {"cell": {"a": 7.85, "c": 7.685}, "sites": [["Rb", "1a", 0, 0, 0], ["Bi", "1d", "1/3", "2/3", 0.5], ["Hg", "1f", "2/3", "1/3", 0.5], ["I", "6l", 0.3762, 0.0062, 0.7331]], "relaxed_in": "r²SCAN+rVV10", "starting_structure": "a calculated one from the Alexandria database"}, "values": {"sites": {"Rb": {"Vzz_1e21_V_per_m2": -0.77, "asymmetry": 0.0, "isotope": "87Rb", "quadrupole_coupling_size_MHz": 2.49, "highest_NQR_line_MHz": 1.25}, "Bi": {"Vzz_1e21_V_per_m2": -0.62, "asymmetry": 0.0, "Vzz_axis": "along c", "isotope": "209Bi", "quadrupole_coupling_size_MHz": 6.28, "highest_NQR_line_MHz": 1.05}, "Hg": {"Vzz_1e21_V_per_m2": -1.12, "asymmetry": 0.0, "isotope": "201Hg", "quadrupole_coupling_size_MHz": 10.5, "highest_NQR_line_MHz": 5.25}, "I": {"Vzz_1e21_V_per_m2": -34.2, "asymmetry": 0.58, "isotope": "127I", "quadrupole_coupling_size_MHz": 569, "highest_NQR_line_MHz": 161}}}, "ground_state": {"method": "r²SCAN+rVV10", "program": "dft", "energy_above_hull_meV_per_atom": 62, "magnetic_order": "none"}, "notes_on_the_results": {"notes": ["The gradients are for atoms at rest. Vzz is the tensor's principal value of largest size. A coupling is the size of eQVzz/h, for the isotope's tabulated quadrupole moment Q (Stone, IAEA, INDC(NDS)-0833, 2021, and for Bi arXiv:2503.19488).", "By Löwdin's projections in the DFT code, Bi's p orbital along the axis of Vzz holds 0.76 electrons, and the two across it 0.76 each on average. These counts move charge from anions to cations, so they compare only between sites with like neighbours, and to about 0.03 electron. In our tests an imbalance of under 0.2 electron followed the gradient poorly."]}, "run_times": {"this_property": ["r²SCAN+rVV10 single point with electric field gradients (9 atoms, 5×5×5 k-mesh): 34 s on 4 vCPUs (Intel Xeon).", "r²SCAN+rVV10 single point (9 atoms, 5×5×5 k-mesh): 81 s on 4 vCPUs (Intel Xeon).", "Together these used 7.7 vCPU-minutes."]}}